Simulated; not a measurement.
{"formula": "VS2", "space_group": "C2/m", "property": "magnetic ground state among collinear orders", "method": {"name": "r²SCAN+rVV10", "program": "dft", "known_error": "On metals of V to Ni other than oxides and halides in our tests, it told rightly whether a magnet has a net moment or is an antiferromagnet in 82 of 96, made strong magnets' net moments 14% too large on average, and gave moments to 13 of 22 that have no magnetic order. Its competing phases and elements may have used any of our builds. Put on one zero, their energies agreed within 0.13 meV per atom in nine of ten, but about one magnetic run in fifty ended in another state."}, "notes": ["The moments are spins alone, and a site's is that within a sphere whose radius is about 0.4 of its atom's shortest bond.", "A label such as S1 counts that element's sites, in the structure's order.", "The polarisation is averaged over about 0.1 eV.", "Moments that are too large can reverse the polarisation's sign, as they do in iron.", "In our tests, without rVV10, r²SCAN made most magnetic metals' net moments too large, a few by over half. A weak moment can be several times too large, and even a large one may not be real."], "caution": "Some of these results are doubtful; see the notes after them.", "structure": {"cell": {"a": 12.029, "b": 3.243, "c": 5.632, "beta": 99}, "sites": [["V", "4i", 0.2498, 0, 0.2434], ["S", "4i", 0.1282, 0, 0.8761], ["S", "4i", 0.3685, 0, 0.6226]], "relaxed_in": "r²SCAN+rVV10", "starting_structure": "a calculated one from the Materials Project"}, "values": {"magnetic_order": "ferromagnetic", "kind_of_order_is_decided_in_this_method": false, "net_moment_μB_per_formula_unit": 1.0, "magnetisation_T": 0.21, "site_moments_μB": {"V": 1.03, "S1": -0.1, "S2": -0.1}, "spin_polarisation_at_fermi_level_percent": 39, "list_of_orders_from_another_structure_or_filling": [{"order": "parallel spins", "energy_meV_per_magnetic_atom": 0}, {"order": "spins opposed in none of the V–V pairs at 3.25 Å and all at 6.67 Å", "energy_meV_per_magnetic_atom": 0.1}, {"order": "spins opposed in 1/3 of the V–V pairs at 3.25 Å and 5/6 at 6.67 Å", "energy_meV_per_magnetic_atom": 43}, {"order": "spins opposed in 1/3 of the V–V pairs at 3.25 Å and 1/6 at 6.67 Å", "energy_meV_per_magnetic_atom": 44}]}, "ground_state": {"method": "r²SCAN+rVV10", "program": "dft", "energy_above_hull_meV_per_atom": 34}, "notes_on_the_results": {"notes": ["Opposed spins lay about as low or lower in the rougher runs, and that order may not have been relaxed in the structure by which parallel spins then gained, so the kind of order isn't decided.", "By their coarse meshes of k-points, the list's energies can be several meV off.", "The runs in the list of orders had another structure, spin state or filling of the orbitals than the ground state, so their energies don't measure the coupling of its spins.", "The crystal's relaxation began in space group R-3m with 3 atoms in the primitive cell, and didn't keep that symmetry.", "Another structure of this formula, one from the Materials Project in space group P6_3/mmc, lies 20 meV per atom below the crystal.", "This is the lowest state found from 12 collinear starts. The list's distances and energies, per V, are from rougher runs with fewer k-points, on the structure to which parallel spins first relaxed. One opposed order ends in a cell of another shape, which differs from this one by a strain of up to 17%, and lies 65 meV per V above this state. That isn't a coupling of the spins. The list leaves out further states, from +53 up.", "Parallel spins gain 65 meV per V by a distortion that changes the crystal's symmetry, to which an opposed order led.", "The ground state's bands, in r²SCAN+rVV10, touch or overlap only slightly, and that functional can close a real gap."]}}